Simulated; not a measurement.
{"formula": "Ta5Nb4Ir", "space_group": "P4/mmm", "property": "optical response and colour of a metal", "method": {"name": "r²SCAN", "program": "dft", "known_error": "In our tests on 21 metals, its reflectance near 633 nm missed the measured one by 4 percentage points in the median, but by 19 to 28 in copper, TiN and AuAl₂, and in an earlier test by 38 in VN."}, "notes": ["The spectrum is that of independent particles, without local fields or spin–orbit coupling. The free electrons' damping isn't calculated, but taken as 0.1 eV. The transitions between bands are smeared by 0.1 eV, and their lifetimes, which would smooth peaks and dips, are left out.", "A reflectance is a flat surface's at normal incidence, and the colour is that of its mirror reflection in daylight. They and ε are means over polarisations. The film is free-standing and has that mean ε, and the sunlight is AM1.5G. The sphere is far smaller than the wavelength, and a value for a range is a mean over photon energy.", "The lowest plasmon is taken as the first energy at which ε₁ rises through zero with an ε₂ under 2, or under 5 if that zero is sharp. The strongest peak of energy loss can lie far higher. Over 8 eV ε₁ often grazes zero, so the plasmon can be many eV wide, and another zero could have counted. Its energy hasn't been tested against measurement."], "values": {"unscreened_plasma_energy_of_free_electrons_eV": 6.07, "least_unscreened_plasma_energy_over_polarisations_eV": 4.37, "polarisation_of_plasmon_and_onset": "across c", "lowest_plasmon_eV": 21.92, "interband_onset_eV": null, "reflectance_percent": {"450 nm": 49, "550 nm": 58, "633 nm": 65, "650 nm": 66}, "permittivity_at_633_nm": {"ε1": -10, "ε2": 19}, "interband_ε2": {"0.5 eV": 107, "0.75 eV": 55, "1 eV": 39, "1.25 eV": 34, "1.5 eV": 27, "2 eV": 18, "3 eV": 15, "5 eV": 18}, "plasmonic_quality_−ε1/ε2_at_633_nm": 0.55, "colour_CIELAB": {"L*": 81, "a*": 3, "b*": 9, "C*": 10}, "sunlight_absorbed_by_an_opaque_piece_percent": 32, "daylight_through_a_10_nm_film_percent": 26, "width_of_hyperbolic_range_eV": 0.0, "absorption_of_a_small_sphere_in_water_um2_per_um3": {"400 to 700 nm": 16, "700 to 1350 nm": 3.4}, "mean_interband_ε2_from_800_to_2500_nm": 47}, "structure": {"cell": {"a": 3.282, "c": 16.341}, "sites": [["Ta", "1a", 0, 0, 0], ["Ta", "2g", 0, 0, 0.2055], ["Ta", "2g", 0, 0, 0.4052], ["Nb", "2h", 0.5, 0.5, 0.1016], ["Nb", "2h", 0.5, 0.5, 0.3048], ["Ir", "1d", 0.5, 0.5, 0.5]], "relaxed_in": "r²SCAN", "starting_structure": "a calculated one from the Alexandria database"}, "ground_state": {"method": "r²SCAN", "program": "dft", "energy_above_hull_meV_per_atom": 75, "magnetic_order": "none"}, "notes_on_the_results": {"notes": ["The free electrons' plasma energy is 6.07 eV (6.8 across c and 4.4 along c). The plasmon is given for light polarised across c, where the crystal conducts best. That polarisation's ε₁ first rises through zero at 2.67 eV, but with an ε₂ of 15 that is too damped to count as a plasmon. The lowest zero that is sharp, or has little loss, is the plasmon at 21.92 eV.", "Up to 8 eV, the mean ε₂ of the transitions between bands has a local peak of 18 at 4.9 eV. For light polarised across c, the ε₂ of the transitions between bands is already over 1 at 0.3 eV, the lowest energy that is looked at, so no onset is given. A clear window, in which it stays under 1 just above the plasmon, is looked for only where the plasmon lies under 5 eV.", "The absorption of a small sphere of it in water has no strong, clear peak between 0.5 and 5 eV. The sphere's plasmon needs ε₁ near −3.5 and a small ε₂.", "From 3.63 eV to 3.81 eV, ε₁ is negative for one polarisation and positive for another, and that is the widest of several such stretches. But to count as hyperbolic it has to be larger in size than ε₂ in both, and no such range is 0.05 eV wide. Within that stretch it comes nearest at 3.72 eV, where ε is −0.34 + 15i across c and 2.8 + 15i along c."]}, "run_times": {"this_property": ["r²SCAN single point with independent-particle optics (10 atoms, 507 k-points, 173 bands, k·p interpolation between the k-points): 2.2 min on 4 vCPUs (AMD EPYC)."]}}